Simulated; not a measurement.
{"formula": "AgMgF6", "space_group": "P-1", "property": "dielectric response", "method": {"name": "r²SCAN finite displacements for the vibrations and the Born charges, by forces and Berry phases, and HSE06 perturbation theory for the electronic permittivity, at 0 K, in its magnetic order", "program": "dft", "known_error": "In our tests of this method on magnetic insulators in which HSE06 gave a value, most of them with a U, the electronic permittivity was typically 5% from the measured one (12 crystals, whose mean errors reached 10%), and the static one typically 7% (15, many measured at room temperature, whose mean errors reached 21%), but no tested crystal had a moment on a 4d or 5d metal."}, "notes": ["Perturbation theory here doesn't take r²SCAN with spin, so the electronic permittivity is HSE06's, on the same structure.", "The indices and the reflectance, at normal incidence, hold well below the gap and above the vibrations, and the polarisability is by Clausius and Mossotti's relation. A single permittivity is a mean over directions, and the single index and the reflectance follow from the mean electronic permittivity. The principal indices are listed lowest first, and the birefringence is their spread.", "Tensors have x along a and y in the plane of a and b, and a Born tensor is that of the atom at its site's listed position, with a row for each direction of the field. An element's sites are numbered in the structure's order.", "The listed frequencies are harmonic, at Γ and transverse, with each degenerate set given once. Stability away from Γ wasn't calculated.", "The remaining notes are on the crystal's structure and ground state.", "r²SCAN can choose the wrong magnetic order, or give one to a crystal that really has none."], "caution": "Some of these results are doubtful; see the notes after them.", "structure": {"cell": {"a": 4.933, "b": 4.966, "c": 5.364, "alpha": 64.53, "beta": 62.91, "gamma": 61.71}, "sites": [["Ag", "1a", 0, 0, 0], ["Mg", "1h", 0.5, 0.5, 0.5], ["F", "2i", 0.0934, 0.7613, 0.7493], ["F", "2i", 0.2545, 0.5936, 0.2582], ["F", "2i", 0.3886, 0.1028, 0.7552]], "relaxed_in": "r²SCAN", "starting_structure": "a calculated one from the Alexandria database"}, "values": {"static_permittivity": 6.33, "electronic_permittivity": 3.31, "ionic_permittivity": 3.02, "refractive_index": 1.82, "principal_refractive_indices": [1.724, 1.748, 1.972], "birefringence": 0.247, "reflectance_below_the_gap": 0.084, "electronic_polarisability_Å3_per_formula_unit": 10.3, "static_permittivity_tensor": [[5.61, -0.2, -0.39], [-0.2, 6.14, 0.21], [-0.39, 0.21, 7.24]], "electronic_permittivity_tensor": [[3.2, -0.24, 0.31], [-0.24, 3.3, -0.3], [0.31, -0.3, 3.41]], "born_charges_e": [{"site": "Ag", "mean": 2.66, "tensor": [[2.77, -0.09, -0.05], [0.14, 2.57, 0.19], [0.03, 0.08, 2.63]]}, {"site": "Mg", "mean": 2.7, "tensor": [[2.53, 0.9, 0.03], [-1.07, 2.48, -0.21], [0.09, 0.07, 3.08]]}, {"site": "F1", "mean": -0.79, "tensor": [[-0.45, -0.22, -0.11], [0.07, -1.12, -0.57], [0, -0.61, -0.8]]}, {"site": "F2", "mean": -1.07, "tensor": [[-1.18, 0.1, -0.53], [0.5, -0.86, 0.36], [-0.59, 0.21, -1.17]]}, {"site": "F3", "mean": -0.82, "tensor": [[-1.02, -0.29, 0.65], [-0.1, -0.55, 0.22], [0.53, 0.33, -0.88]]}], "infrared_active_frequencies_cm-1": [137, 184, 204, 229, 244, 246, 344, 355, 379, 500, 579, 580], "permittivity_that_each_adds": [0.52, 0.02, 0.36, 0.31, 0.14, 0.12, 0.36, 0.33, 0.04, 0.5, 0.17, 0.15], "other_optical_frequencies_cm-1": [132, 148, 217, 231, 243, 265, 310, 433, 536], "highest_polar_longitudinal_frequency_cm-1": 640}, "ground_state": {"method": "r²SCAN", "program": "dft", "energy_above_hull_meV_per_atom": 32, "magnetic_order": "antiferromagnetic", "kind_of_order_is_decided_in_this_method": false}, "notes_on_the_results": {"notes": ["Of the 3.02 that the ions add to the mean permittivity, 0.52 comes from the vibration at 137 cm⁻¹ (kinetic energy 92% F), 0.50 from that at 500 cm⁻¹ (68% F and 27% Mg) and 0.36 from that at 204 cm⁻¹ (71% F and 24% Mg). The polar vibrations' mean frequency, weighted by what each adds and taken over inverse squares, is 232 cm⁻¹.", "The lowest optical vibration's kinetic energy is 100% F, and the highest one's 76% F and 24% Ag.", "Where the gap without exact exchange is narrow or closed, as it is here, HSE06's electronic permittivity can be far off.", "The structure's symmetry forbids piezoelectricity.", "For comparison, the crystal was relaxed again and calculated wholly in PBEsol, with a U of 5 eV on Ag. Its volume there is 2.3% larger. Its gap on the k-mesh is then 0.86 eV. That gives a mean electronic permittivity of 4.64 and a static one of 8.02, with the lowest vibration at 119 cm⁻¹. That relaxation, and any run in PBEsol with phonons or Berry phases, count in this record's times, but not in its values.", "The remaining notes are on the crystal's structure and ground state.", "The magnetic order is undecided, since the lowest states are too close to rank with confidence.", "The gap depends on the order: in r²SCAN and on the same k-points, another state, with a net moment of 1.0 μB per formula unit, has a gap that is 0.05 eV narrower.", "Without a U, the gap in r²SCAN of a compound with moments on an open d shell can be several times too narrow."]}, "run_times": {"this_property": ["r²SCAN finite-difference Γ-point phonons with their ground state (16 atoms, 224 k-points, spin-polarised): 20 min on 16 vCPUs (Intel Xeon).", "r²SCAN single point with Berry-phase polarisation, 25 runs (16 atoms, 280 k-points, spin-polarised): 19 s to 2.0 min each on 16 vCPUs, summing to 26 min.", "HSE06 single point (16 atoms, 48 k-points, spin-polarised): 61 s on 16 vCPUs (Intel Xeon).", "HSE06 DFPT permittivity and Born charges with their ground state (16 atoms, 48 k-points, further k-points of its own for the field's response, spin-polarised): 22 min on 32 vCPUs (Intel Xeon).", "PBEsol+U single point, 4 runs (16 atoms, spin-polarised): from 13 s (32 k-points, light settings) to 21 s (60 k-points) on 4 vCPUs (Intel Xeon), summing to 65 s.", "PBEsol+U single point, 2 runs (16 atoms, spin-polarised): 18 s (210 k-points) and 21 s (256 k-points) on 16 vCPUs (Intel Xeon).", "PBEsol+U search for the lowest filling of the orbitals, 2 runs (16 atoms, 18 k-points, spin-polarised, light settings): 7 to 12 s each on 4 vCPUs (Intel Xeon).", "PBEsol+U relaxation (16 atoms, 108 k-points, spin-polarised, 8 steps): 20 s on 16 vCPUs (Intel Xeon).", "PBEsol+U single point with band energies, 2 runs (16 atoms, 210 k-points, spin-polarised): 12 s (bands at 77 k-points) and 23 s (bands at 336 k-points) on 16 vCPUs.", "PBEsol+U DFPT Γ-point phonons, permittivity and Born charges with their ground state (16 atoms, 120 k-points, 240-point k-mesh for the field's response in a reduced basis, spin-polarised): 50 min on 16 vCPUs (Intel Xeon).", "Together these used 38 vCPU-hours."]}}